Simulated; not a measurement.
{"formula": "NaVO2F2", "space_group": "P2_1", "property": "point defect", "of": {"defect": "O on F's site", "site": ["F", "2a", 0.1237, 0.9988, 0.8873]}, "method": {"name": "r²SCAN supercell at one k-point, searched from several starting structures in PBEsol, corrected for its size, and set against HSE06's band edges", "program": "VASP 6.6.1, with our DFT code for the band edges and the permittivity, and pydefect 0.10.1 for the correction"}, "notes": ["The remaining notes are on the crystal's structure and ground state.", "In a chromate or an alkali metal's vanadate, the gap in r²SCAN can be too wide, as four were by 15 to 23% in our tests."], "structure": {"cell": {"a": 6.38, "b": 3.532, "c": 7.151, "beta": 109.55}, "sites": [["Na", "2a", 0.1294, 0, 0.2143], ["V", "2a", 0.3638, 0.0394, 0.7854], ["O", "2a", 0.2162, 0.0427, 0.5582], ["O", "2a", 0.4065, 0.5116, 0.8598], ["F", "2a", 0.1237, 0.9988, 0.8873], ["F", "2a", 0.3587, 0.4985, 0.2423]], "relaxed_in": "r²SCAN", "starting_structure": "a measured one from the Crystallography Open Database"}, "values": {"host_band_gap_eV": 3.86, "stable_charges": [3, 2, 1, -1], "transition_levels": [{"charges": "+3/+2", "above_valence_band_eV": 0.39, "below_conduction_band_eV": 3.47}, {"charges": "+2/+1", "above_valence_band_eV": 0.87, "below_conduction_band_eV": 2.99}, {"charges": "+1/-1", "above_valence_band_eV": 2.0, "below_conduction_band_eV": 1.86}], "formation_energy_with_fermi_level_at_valence_band_top_eV": {"+3": -1.78, "+2": -1.39, "+1": -0.52, "0": 1.91, "-1": 3.48}, "formation_energy_with_fermi_level_in_mid_gap_eV": 1.41, "growth_for_these_energies": {"favours_the_defect": "most", "chemical_potentials_from_elements_at_0_K_eV": {"O": -1.1, "F": -2.75}, "in_equilibrium_with": ["O₂ gas at 1000 K and 1 bar", "solid NaVO₃ from the Materials Project"]}, "opposite_growth": {"chemical_potentials_from_elements_at_0_K_eV": {"O": -1.54, "F": -2.83}, "in_equilibrium_with": ["solid VOF₂ from our own calculations", "solid Na₂VOF₄ from the Materials Project"], "adds_to_formation_energy_eV": 0.36}, "unpaired_electrons": {"+3": 0, "+2": 1, "+1": 0, "-1": 0}, "capture_of_a_carrier": {"charge_before": 0, "captures": "electron", "zero_phonon_line_eV": 2.28, "relaxation_energy_eV": 1.5, "mean_phonon_energy_meV": 60, "huang_rhys_factor": 24.8, "classical_barrier_to_nonradiative_capture_eV": 0.1, "emission_peak_if_radiative_eV": 0.79, "emission_width_at_300_K_eV": 0.78}}, "ground_state": {"method": "r²SCAN", "program": "our DFT code", "energy_above_hull_meV_per_atom": 0, "magnetic_order": "none"}, "notes_on_the_results": {"notes": ["Charges from +3 to −1 were calculated, in a supercell of 72 atoms whose images lie 9.5 Å apart. There, at one mean-value k-point, away from Γ, VASP relaxed 17 defect structures with PBEsol, and then, with r²SCAN, the best at each charge that the defect held. A relaxation stops, often at its first step in the second functional, once it is predicted to gain under 4 meV more in the first or 8 meV in the second, and that gain is counted. One that runs out of steps may have up to 50 meV left. The size correction (after Kumagai and Oba) uses a static permittivity of 6 to 23 by axis. Of two sites it is on the one that is lowest at a charge of −1, by 0.01 eV in PBEsol. Its other charges were started only there, and on another site its levels may differ.", "Aligned by the mean electrostatic potential, HSE06's valence-band top lies 0.72 eV below r²SCAN's, and its conduction-band bottom 0.56 eV above r²SCAN's, whose gap is 2.57 eV with the supercell's settings. Unless it is said below, a deep level stays put while those edges move, so its depth changes by that edge's shift.", "The level (+1/−1) takes more than one electron at once (negative U), and there the charge 0 lies 0.42 eV higher.", "At a charge of −1, it has 1 V at 1.69 Å and 3 Na at 2.32 to 2.35 Å, where F had 1 V at 1.91 Å and 3 Na at 2.33 Å. At a charge of +1, it has 1 O at 1.45 Å, 1 V at 1.86 Å and 1 Na at 2.33 Å, where F had 1 V at 1.91 Å and 3 Na at 2.33 Å (of which 2 Na are now 2.71 to 3.61 Å away), and lies 0.9 Å off the site. At a charge of +2, with one unpaired electron and 83% of the atoms' spin on two O, it has 1 O at 1.34 Å, 1 V at 1.98 Å and 1 Na at 2.40 Å, where F had 1 V at 1.91 Å and 3 Na at 2.33 Å (of which 2 Na are now 3.16 to 3.53 Å away), and lies 1.0 Å off the site. At a charge of +3, it has 2 O at 1.44 Å and 1 V at 2.08 Å, where F had 1 V at 1.91 Å and 3 Na at 2.33 Å (of which 3 Na are now 2.80 to 3.95 Å away), and lies 1.3 Å off the site.", "At a charge of 0 the defect can capture an electron from the conduction-band bottom, which frees 2.28 eV. The atoms then move, by 2.9 amu^½ Å in mass-weighted distance, and give 1.50 eV to phonons, so the emission peaks at 0.79 eV. Of that relaxation, 0.39 eV is the correction for the cell's size, mostly for the ions' polarisation beyond it. The motion and its forces are only those within the cell. By the forces that set off that motion, the phonons' mean energy is 60 meV, and so the Huang–Rhys factor is 25. That makes the band 0.71 eV wide at half its height in the cold, and 0.78 eV at 300 K. The two states' parabolas cross 0.10 eV up, which is the classical barrier to capture without light. Any error in HSE06's gap passes into these energies. This capture is at the level (0/−1), 1.58 eV above the valence-band top and 2.28 eV below the conduction-band bottom. That isn't among the levels above, since the state at a charge of 0 misses being stable by 0.42 eV where it comes nearest. In that state, with one unpaired electron and 78% of the atoms' spin on two O, it has 1 V at 1.77 Å and 2 Na at 2.30 to 2.38 Å, where F had 1 V at 1.91 Å and 3 Na at 2.33 Å (of which 1 Na is now 2.64 Å away), and lies 0.3 Å off the site. Stiff modes rule the phonons' mean energy, so the Huang–Rhys factor is a lower bound. The electron is taken from its band's edge, though by this method it first traps itself in this crystal, by 0.77 eV, which would lower the zero-phonon line by as much. In our tests in GaN, this method's emission peaks were 0.15 to 0.9 eV too low.", "F₂ and O₂ are taken as no richer than at 1000 K and 1 bar, and all else is at 0 K. With the Fermi level less than 0.69 eV above the valence-band top, or less than 0.38 eV below the conduction-band bottom, its energy is below zero, so it would form until it had pushed the Fermi level back.", "The size correction reaches 1.5 eV, so the energy at a charge of +3 is less sure. The level (+3/+2) lies inside r²SCAN's own valence band, and would leave the gap if it moved with that edge to HSE06's. By this method, the last hole at a charge of +3 and +2 is bound hardly more deeply, if at all, than one that traps itself in the perfect crystal, which gains 0.88 eV with its self-interaction avoided. So it may belong or pass to the host, and those charges may not be stable. Only the nearest neighbours are listed, so longer bonds may be left out. In such a compound of V, HSE06's gap may be too wide as well as too narrow, and the levels' depths err with it. The edges' error also passes into the formation energies of charged states, and of those with a shallow or localised carrier."], "on_the_method": {"known_error": "This sort of defect wasn't checked systematically, but donors' levels deeper than 0.1 eV were 0.4 eV from measured ones on average, and anion vacancies' 0.6 eV; formation energies were 0.5 eV off for Schottky and Frenkel pairs, nearly all in halides, and a like calculation of neutral oxygen vacancies was 0.8 eV off."}}, "run_times": {"this_property": ["Our DFT code, r²SCAN single point (12 atoms, 60 k-points): 9 s on 4 vCPUs (AMD EPYC).", "Our DFT code, HSE06 single point with band energies (12 atoms, 60 k-points, bands at 4 k-points): 59 s on 16 vCPUs (AMD EPYC).", "Our DFT code, r²SCAN single point with band energies (12 atoms, 128 k-points, bands at 4 k-points): 13 s on 4 vCPUs (AMD EPYC).", "Our DFT code, r²SCAN DFPT Γ-point phonons, permittivity and Born charges with their ground state (12 atoms, 60 k-points, further k-points of its own for the field's response): 30 s on 16 vCPUs (AMD EPYC).", "pydefect, finite-size charge corrections, 20 runs: 2 to 3 s each on 4 vCPUs (AMD EPYC), summing to 59 s.", "Its runs, timed or not, include those on the perfect crystal, and any on an element, but not those behind its hull of competing phases."]}}